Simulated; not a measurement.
{"formula": "MgZnAl", "space_group": "Imma", "property": "relaxed structure and formation energy", "method": {"name": "r²SCAN", "program": "dft", "known_error": "On alloys and other crystals with few anions or none in our tests, it missed measured formation enthalpies by 0.05 eV per atom and volumes by 1.5% on average. Its competing phases and elements may have used any of our builds. Put on one zero, their energies agreed within 0.13 meV per atom in nine of ten, but about one magnetic run in fifty ended in another state."}, "notes": ["A learned potential took the relaxation's first steps, and DFT finished it. No distortion of lower symmetry was looked for, except any that an order of spins or orbitals brings, so the crystal may be unstable against one.", "The hull is built from a list of measured and predicted phases of these elements, in the same method. Most of those were relaxed by a learned potential and then loosely by DFT, which in a few left the potential's cell as it was.", "The states at the Fermi level are averaged over about 0.1 eV.", "The formation energy is relative to hcp Mg, hcp Zn and fcc Al."], "structure": {"cell": {"a": 5.208, "b": 5.437, "c": 7.32}, "sites": [["Mg", "4e", 0, 0.25, 0.6228], ["Zn", "4c", 0.25, 0.25, 0.25], ["Al", "4a", 0, 0, 0]], "relaxed_in": "r²SCAN", "before_relaxation": {"source": "a calculated one from the Alexandria database", "space_group": "Imma", "cell": {"a": 5.143, "b": 5.491, "c": 7.617}, "sites": [["Mg", "4e", 0, 0.25, 0.6243], ["Zn", "4c", 0.25, 0.25, 0.25], ["Al", "4a", 0, 0, 0]]}}, "values": {"formation_energy_eV_per_atom": -0.058, "energy_above_hull_meV_per_atom": 31, "cohesive_energy_eV_per_atom": 2.32, "band_gap_eV": 0.0, "states_at_fermi_level_per_eV_per_atom": 0.36, "unenhanced_sommerfeld_coefficient_mJ_per_K2_per_mol_of_atoms": 0.85, "density_g_per_cm3": 3.74, "volume_Å3_per_atom": 17.27, "magnetic_order": "none", "dimensions_of_bonding": 3, "is_polar": false, "nearest_neighbours_Å": {"Zn–Zn": 2.6, "Zn–Al": 2.63, "Mg–Zn": 3.02}, "neighbours": {"Mg": "6 Zn (2 at 3.02 and 4 at 3.15 Å), 6 Al (4 at 3.07 and 2 at 3.08 Å) and 4 Mg (2 at 3.20 and 2 at 3.26 Å)", "Zn": "2 Zn at 2.60 Å, 4 Al at 2.63 Å and 6 Mg (2 at 3.02 and 4 at 3.15 Å) [icosahedron]", "Al": "4 Zn at 2.63 Å, 2 Al at 2.72 Å and 6 Mg (4 at 3.07 and 2 at 3.08 Å) [icosahedron]"}, "lowest_mixture_of_other_formulas": [{"formula": "MgAl2", "space_group": "P6_3/mmc", "share_of_atoms": 0.5, "formation_energy_eV_per_atom": -0.012, "structure_is_from": "the Materials Project"}, {"formula": "MgZn2", "space_group": "P6_3/mmc", "share_of_atoms": 0.5, "formation_energy_eV_per_atom": -0.165, "structure_is_from": "the Materials Project"}], "energy_above_that_mixture_meV_per_atom": 31}, "notes_on_the_results": {"notes": ["Another structure of this formula, one built by analogy with a form of CaAuAl, in space group Pnma, lies 27 meV per atom below the crystal. That structure has a formation energy of −0.084 eV per atom and 17.6 Å³ per atom, and is listed with 12 atoms in its primitive cell. On its own mesh of k-points, that structure's gap is zero in r²SCAN.", "No lower state came from starting with parallel spins."]}, "run_times": {"relaxation_and_ground_state": ["The learned potential PET-MAD, first guess at the structure, which DFT may not use (6 atoms): 12 s on 4 vCPUs (AMD EPYC).", "r²SCAN single point, 5 runs (6 atoms): from 7 s (300 k-points, light settings) to 17 s (10×10×10 k-mesh) on 4 vCPUs (Intel Xeon), summing to 63 s.", "r²SCAN relaxation (6 atoms, 7×7×7 k-mesh, 5 steps): 15 s on 4 vCPUs (Intel Xeon).", "r²SCAN relaxation (6 atoms, 10×10×10 k-mesh, 4 steps): 11 s on 16 vCPUs (Intel Xeon).", "r²SCAN single point with band energies (6 atoms, 432 k-points, bands at 322 k-points): 10 s on 16 vCPUs (Intel Xeon).", "Together these used 12 vCPU-minutes."]}}